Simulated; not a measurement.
{"formula": "NbC2H6SeCl5", "space_group": "Cmc2_1", "property": "band gap under pressure", "method": {"name": "r²SCAN+rVV10, from cells of slightly less and more volume with the shape and atoms relaxed, at 0 K", "program": "dft", "known_error": "In our tests of r²SCAN on nine mostly stiff crystals without moments, the gap's dE/d ln V was on average 1.0 eV from the measured one and its dE/dP 7 meV per GPa, though a soft crystal's error per GPa can be many times that."}, "notes": ["Its molecules, chains or layers are only weakly bound to one another, so the modulus, and any slope per GPa, is rough."], "caution": "Some of these results are doubtful; see the notes after them.", "structure": {"cell": {"a": 7.983, "b": 11.837, "c": 10.752}, "sites": [["Nb", "4a", 0, 0.2058, 0], ["C", "8b", 0.1804, 0.4459, 0.1946], ["H", "8b", 0.1637, 0.3787, 0.2625], ["H", "8b", 0.1724, 0.4709, 0.7372], ["H", "8b", 0.2019, 0.0638, 0.645], ["Se", "4a", 0, 0.4361, 0.0731], ["Cl", "4a", 0, 0.017, 0.9468], ["Cl", "4a", 0, 0.1744, 0.2142], ["Cl", "4a", 0, 0.2773, 0.7966], ["Cl", "8b", 0.211, 0.2678, 0.5038]], "relaxed_in": "r²SCAN+rVV10", "starting_structure": "a measured one from the Crystallography Open Database"}, "values": {"gap_slope_with_pressure_meV_per_GPa": -70.4, "gap_slope_with_log_volume_eV": 0.77, "least_direct_gap_slope_with_log_volume_eV": 0.73, "hydrostatic_bulk_modulus_GPa": 10.9}, "ground_state": {"method": "r²SCAN+rVV10", "program": "dft", "energy_above_hull_meV_per_atom": 20, "band_gap_eV": 1.88, "magnetic_order": "none"}, "notes_on_the_results": {"notes": ["With 2% less and more volume (steps of 0.02 in ln V), and the shape and atoms relaxed, the pressure changes by +0.24 and −0.20 GPa, which is a bulk modulus of 10.9 GPa. Each 1% of volume changes a by 0.28%, b by 0.35% and c by 0.37%.", "The r²SCAN+rVV10 gap changes by −15 meV when squeezed and by +15 meV when stretched, so dE/d ln V is 0.77 eV and dE/dP is −70.4 meV per GPa.", "The least direct gap changes by −14 meV when squeezed and by +15 meV when stretched, so its dE/d ln V is 0.73 eV and its dE/dP is −67.1 meV per GPa.", "Its elastic constants didn't settle whether the structure is mechanically stable, and these results are for it with its symmetry kept.", "A slope of under 1 eV in the volume is within the method's error, so even its sign is unsure.", "The remaining notes are on the crystal's structure and ground state.", "In our tests on crystals of molecules, so narrow a gap in r²SCAN+rVV10 was typically 25 to 40% narrower than HSE06's."]}, "run_times": {"this_property": ["r²SCAN+rVV10 relaxation in a fixed cell, 8 runs (30 atoms, 96 k-points): from 10 s (1 step) to 1.9 min (6 steps) on 16 vCPUs, summing to 6.2 min.", "r²SCAN+rVV10 single point with band energies, 3 runs (30 atoms, 24 k-points, bands at 28 k-points): 7 to 22 s each on 16 vCPUs, summing to 37 s.", "Together these used 1.8 vCPU-hours."]}}